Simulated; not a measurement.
{"property": "core-level binding energies and their shifts (XPS)", "surface": "bare cubic TaN(100), distorted", "species": "Si2H6 (disilane), adsorbed whole. 1 of its Si is bonded to 1 N of the surface; 3 of its H are each bonded to 1 Ta of the surface.", "slab": "The slab was cut from the bulk crystal, with 3 atomic layers. The lowest is held at the bulk's places. The best arrangements from annealing with the learned potential PET-MAD-S were at most 0.01 eV lower in DFT. Here its cell has 48 Ta, 48 N, 2 Si and 6 H in all, on 1.54 nm², which makes 0.65 of the added species per nm². Real cubic TaN has vacancies. This perfect, thin slab distorts, which lifts one top N in four and lowers the energy by about 0.17 eV for each top Ta. That pattern is this cell's, not a measured one, and an adsorbate can change it. The clean face is metastable, as a rearranged form of a slab of 64 atoms lies about 0.9 eV lower in r²SCAN+rVV10.", "definition": "A binding energy is the energy that takes one electron out of that atom's core shell, with the other electrons relaxed and the nuclei held, as in the main line of an X-ray photoelectron spectrum (XPS). It counts from the Fermi level. For a shift from a gas, the clean face's work function is added. A shift is this line less the other, so that a positive one is a higher binding energy. Its initial-state part is the change in the depth of the shell's Kohn–Sham level without a hole, and its final-state part is the rest, which is negative where the hole is better screened. Satellites, multiplets and vibrations are left out.", "method": "Plane-wave PAW DFT in VASP 6.6.1, in r²SCAN, RPBE and PBEsol, all on that one structure, with a cutoff of 450 eV, real-space projectors, Gaussian smearing of 0.15 eV, a Γ-centred 3×3 mesh, and the Coulomb kernel cut off across the vacuum. The PAW files are Ta_pv, N_GW, Si_GW and H. Each energy is the difference of two self-consistent total energies, with and without the hole (ΔSCF). The hole is spherical and has no spin, and the rest of the core is frozen. The runs have no spin. The electron goes to the Fermi level. Our own classical correction, for a charge and its mirror image with the calculated dipole, takes out the repulsion of the hole's periodic images. Charges are Bader's, from critic2, and count the hole's own. They're only a rough guide to a shift, since a hole makes its atom's basin swell, and the border between two atoms of one element moves easily. So a species' gain of Bader electrons overstates what the hole draws from the slab, most of all where its atom is bonded to the surface. A bond here is a distance within about 0.4 Å of the sum of two covalent radii.", "scale": "The calculation gives only differences, so each functional is made to match one measured line of each element, which no shift depends on: Si 2p3/2 at 107.1 eV in SiH4 gas (our estimate from the 107.3 eV that Ozaki et al., 2016 give for Si 2p, which we take for the doublet's centre); N 1s at 405.52 eV in NH3 gas (as given by Jana and Herbert, 2023); Ta 4f7/2 at 21.6 eV from the Fermi level in tantalum (as given by the X-Ray Data Booklet).", "known_errors": "Our lab check was on faces of metals, clean and with atoms or small molecules. r²SCAN missed 19 measured shifts of the substrate's own top atoms by 0.07 eV on average, or 20% of their mean size (RPBE by 0.06 eV and PBEsol by 0.06 eV), and by 0.1 at most, and had the right sign in 15 of the 15 of 0.2 eV or more. It missed 34 binding energies by 0.20 eV on average, or 0.05% (RPBE by 0.26 eV and PBEsol by 0.27 eV), and by 0.7 at most. In a change of those from one species or surface to another it missed by 0.29 eV, or 23% of the changes' mean size. That met our own marks. It had no case like this one, with such a species on this sort of substrate, so these values' errors may be larger. The scale of Ta is set in a metallic crystal, and carries over to other materials less well. On such scales r²SCAN's binding energies of gases were off from measurements by -0.1 to +0.1 eV for Sn, -1.2 to -0.3 eV for Ti, -1.1 to -0.3 eV for Cr, +0.3 to +0.4 eV for Fe and +0.2 to +0.9 eV for Co (at most 0.3%), and no other element was tested. A distance between such a line and another element's has that error too, and shifts between like compounds should be surer. On the molecules by which we chose the PAW files, r²SCAN's shifts differed on average from those of all-electron PySCF, whose whole core relaxes, by 0.18 eV for Si (7%; 6 molecules; 0.11 eV in the final-state part alone), 0.04 eV for N (1%; 8 molecules; 0.02 eV in the final-state part alone) and 0.19 eV for Ta (6%; 3 molecules; 0.07 eV in the final-state part alone). In tests on Al, Cu or Ru, a line moved by 0.02 eV on average and 0.07 at most with the holes twice as far apart, at the same coverage (6 holes, in PBEsol); by 0.01 eV on average and 0.02 at most with a finer k-mesh (6 holes, in PBEsol); by 0.04 eV on average and 0.14 at most with a cutoff of 600 eV and exact projectors (6 holes, in r²SCAN). At the top of a tall species the holes' distance moved one by 0.11 eV. No thicker slab of a metal was tested. No shift of a surface species from a free molecule was checked against measurements, and such a one also has the error of the face's vacuum level. The lines are for this coverage, and include the field of the species in the other cells. In three PBEsol tests outside metals, a quarter of the coverage moved a line by 0.14 to 0.37 eV, or 14 to 27% of the species' change to the vacuum level. A line also depends on its structure: bonds 0.02 Å shorter moved one molecule's Hf 4f by 0.22 eV.", "substrate": {"about": "Its own lines are of a hole in a supercell of 128 atoms of the bulk crystal, at the slab's calculated lattice. The scales' crystals have lattices of their own, so even a pure metal's line can differ a little from the one that sets its scale.", "doubt": "Ta's levels in the clean slab's middle lie 0.8 eV higher than the bulk's, from the Fermi level in r²SCAN. So the slab is probably too thin, or too distorted, and its lines and shifts may be off by as much.", "binding_energy_eV": {"Ta 4f7/2": {"r²SCAN": 24.02, "RPBE": 23.92, "PBEsol": 23.89}, "N 1s": {"r²SCAN": 398.42, "RPBE": 398.45, "PBEsol": 398.64}}, "clean_face's_work_function_eV": {"r²SCAN": 3.28, "RPBE": 3.18, "PBEsol": 3.49}, "work_function_with_the_species_in_r²SCAN_eV": 3.41}, "lines": [{"line": "Si 2p3/2", "atom": "Si1", "which_is": "Si in Si2H6, bonded to 3 H and Si, and to N of the surface", "atoms_like_it_with_itself": 1, "bond_lengths_ang": {"H": [1.56, 1.71, 1.71], "Si": [2.35], "surface N": [1.75]}, "height_over_the_clean_face's_outermost_heavy_atom_ang": 1.2, "binding_energy_eV": {"r²SCAN": 101.28, "RPBE": 101.21, "PBEsol": 101.2}, "shifts": [{"from": "free Si2H6's Si bonded to 3 H and Si", "eV": {"r²SCAN": -2.02, "RPBE": -2.18, "PBEsol": -1.93}, "initial-state_part_in_r²SCAN_eV": 1.1, "final-state_part_in_r²SCAN_eV": -3.12}], "in_r²SCAN": {"bader_charge_without_and_with_the_hole_e": [1.93, 0.84], "species'_gain_of_bader_electrons_with_the_hole": 0.94, "correction_for_the_hole's_images_already_included_eV": 0.0}}, {"line": "Si 2p3/2", "atom": "Si2", "which_is": "Si in Si2H6, bonded to 3 H and Si", "atoms_like_it_with_itself": 1, "bond_lengths_ang": {"H": [1.48, 1.48, 1.5], "Si": [2.35]}, "height_over_the_clean_face's_outermost_heavy_atom_ang": 2.8, "binding_energy_eV": {"r²SCAN": 100.7, "RPBE": 100.66, "PBEsol": 100.62}, "shifts": [{"from": "free Si2H6's Si bonded to 3 H and Si", "eV": {"r²SCAN": -2.6, "RPBE": -2.73, "PBEsol": -2.52}, "initial-state_part_in_r²SCAN_eV": -0.01, "final-state_part_in_r²SCAN_eV": -2.59}], "in_r²SCAN": {"bader_charge_without_and_with_the_hole_e": [1.96, 0.72], "species'_gain_of_bader_electrons_with_the_hole": 0.71, "correction_for_the_hole's_images_already_included_eV": -0.02}}, {"line": "N 1s", "atom": "N3", "which_is": "surface N bonded to 5 Ta, and to Si of the species", "atoms_like_it_with_itself": 1, "bond_lengths_ang": {"Ta": [2.24, 2.34, 2.37, 2.44, 2.45], "species Si": [1.75]}, "height_over_the_clean_face's_outermost_heavy_atom_ang": -0.6, "binding_energy_eV": {"r²SCAN": 397.9, "RPBE": 397.92, "PBEsol": 398.12}, "shifts": [{"from": "the substrate's own line", "eV": {"r²SCAN": -0.52, "RPBE": -0.53, "PBEsol": -0.51}, "initial-state_part_in_r²SCAN_eV": -0.74, "final-state_part_in_r²SCAN_eV": 0.22}], "in_r²SCAN": {"bader_charge_without_and_with_the_hole_e": [-2.01, -1.61], "correction_for_the_hole's_images_already_included_eV": 0.0}}, {"line": "Ta 4f7/2", "atom": "Ta4", "which_is": "surface Ta bonded to H and 5 N", "atoms_like_it_with_itself": 3, "bond_lengths_ang": {"H": [1.99], "N": [2.15, 2.17, 2.22, 2.23, 2.37]}, "height_over_the_clean_face's_outermost_heavy_atom_ang": -0.6, "binding_energy_eV": {"r²SCAN": 23.79, "RPBE": 23.64, "PBEsol": 23.6}, "shifts": [{"from": "the substrate's own line", "eV": {"r²SCAN": -0.24, "RPBE": -0.27, "PBEsol": -0.29}, "initial-state_part_in_r²SCAN_eV": -0.35, "final-state_part_in_r²SCAN_eV": 0.11}], "in_r²SCAN": {"bader_charge_without_and_with_the_hole_e": [1.8, 1.3], "range_of_the_like_atoms'_initial-state_shifts_from_this_one_eV": [-0.06, 0.02], "correction_for_the_hole's_images_already_included_eV": 0.0}}], "agreement_of_the_functionals": {"shifts_whose_sign_they_agree_on": 4, "shifts_whose_sign_they_disagree_on": 0, "their_mean_span": "0.14 eV, or 10% of the shifts' mean size"}, "clean_face's_top_atoms'_binding_energies_in_r²SCAN_eV": ["N bonded to 5 Ta, 0.0 Å deep: 397.65", "Ta bonded to 5 N, 0.7 Å deep: 23.85", "N bonded to 5 Ta, 0.6 Å deep: 397.33"], "structure": {"about": "In Å, with z along the outward normal. The atoms with lines are numbered, and the rest of the species and the slab's nearest atoms follow.", "cell_ang": [[12.409, 0.0, 0.0], [0.0, 12.409, 0.0], [0.0, 0.0, 20.0]], "atoms": ["Si1 0.00 0.00 0.00", "Si2 1.19 -1.21 1.62", "N3 0.08 -0.07 -1.74", "Ta4 1.74 1.61 -1.82", "H -1.21 -1.21 0.04", "H -1.09 1.08 0.26", "H 1.18 1.23 0.05", "H 0.93 -2.67 1.56", "H 0.64 -0.72 2.92", "H 2.65 -0.92 1.60", "Ta -1.63 -1.68 -1.82", "N 3.24 3.07 -1.34", "N 1.59 1.28 -3.96", "N 3.14 -0.10 -1.57", "N 0.06 3.07 -1.71", "Ta -0.12 -0.10 -3.98", "Ta -1.67 1.64 -1.83", "Ta 1.80 -1.79 -1.83", "N -3.12 -0.05 -1.57", "Ta 3.04 3.04 -3.88", "Ta 4.62 1.49 -1.89", "Ta 1.71 4.51 -1.87", "N 0.08 -3.19 -1.71", "Ta 0.24 3.01 -3.95", "N 1.61 -1.44 -3.95", "N -3.04 -3.20 -1.32", "Ta 3.29 -0.06 -3.88", "N -3.08 3.09 -1.10", "N -1.46 1.64 -4.00", "N -1.51 -1.81 -4.02", "N 3.21 -3.21 -1.15"]}, "run_times": ["the ground state of a slab in VASP, in PBEsol and then RPBE and then r²SCAN (104 atoms): 2,693 s on 16 vCPUs (AMD EPYC).", "a core hole of a slab in VASP, in PBEsol and then RPBE and then r²SCAN, 4 runs (104 atoms): 2,023 to 2,994 s each on 16 vCPUs (AMD EPYC, Intel Xeon)."]}